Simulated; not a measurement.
{"formula": "Bi2InCrO6", "space_group": "P2_1/c", "property": "band gap and magnetic moments under pressure", "method": {"name": "r²SCAN+U (U = 1 eV on Cr), from cells of slightly less and more volume with the shape and atoms relaxed, at 0 K", "program": "dft", "known_error": "In our tests of r²SCAN on nine mostly stiff crystals without moments, the gap's dE/d ln V was on average 1.0 eV from the measured one and its dE/dP 7 meV per GPa, though a soft crystal's error per GPa can be many times that, and those tests say nothing of a magnet's slopes."}, "notes": ["The slopes leave out spin–orbit coupling, which can change them.", "The remaining notes are on the crystal's structure and ground state.", "In our tests on oxides, the gap in r²SCAN with a U missed measured ones by 0.5 eV on average, and was about as often too wide as too narrow.", "With spin–orbit coupling a gap in r²SCAN+U is usually too narrow, so it needn't be nearer the real one than the gap without.", "r²SCAN+U can choose the wrong magnetic order, or give one to a crystal that really has none."], "caution": "The crystal's structure or ground state is in some doubt; see the notes after the results.", "structure": {"cell": {"a": 5.473, "b": 5.841, "c": 9.632, "beta": 124.46}, "sites": [["Bi", "4e", 0.2348, 0.0469, 0.7448], ["In", "2a", 0, 0, 0], ["Cr", "2d", 0.5, 0, 0.5], ["O", "4e", 0.1452, 0.1785, 0.4554], ["O", "4e", 0.2692, 0.7047, 0.4443], ["O", "4e", 0.3722, 0.0371, 0.2605]], "relaxed_in": "r²SCAN+U (U = 1 eV on Cr)", "starting_structure": "a calculated one from the Alexandria database"}, "values": {"gap_slope_with_pressure_meV_per_GPa": 14.2, "gap_slope_with_log_volume_eV": -2.37, "least_direct_gap_slope_with_log_volume_eV": -2.37, "log_moment_slope_with_log_volume": 0.16, "hydrostatic_bulk_modulus_GPa": 167}, "ground_state": {"method": "r²SCAN+U", "program": "dft", "energy_above_hull_meV_per_atom": 45, "band_gap_eV": 1.89, "band_gap_with_spin_orbit_eV": 1.69, "magnetic_order": "ferromagnetic", "kind_of_order_is_decided_in_this_method": false}, "notes_on_the_results": {"notes": ["With 2% less and more volume (steps of 0.02 in ln V), and the shape and atoms relaxed, in the same magnetic order, the pressure changes by +3.57 and −3.11 GPa, which is a bulk modulus of 167 GPa. Each 1% of volume changes a by 0.28%, b by 0.38% and c by 0.34%, and the angles too.", "The r²SCAN+U gap changes by +48 meV when squeezed and by −47 meV when stretched, so dE/d ln V is −2.37 eV and dE/dP is 14.2 meV per GPa.", "The gap stays direct, so the least direct gap has nearly the same slope.", "The integral of the spin density's size, which is 0.32 μB per atom, changes by −0.30% when squeezed and by +0.32% when stretched, so d ln m/d ln V is 0.16. The net moment doesn't change.", "The remaining notes are on the crystal's structure and ground state.", "The magnetic order is undecided, since the lowest states are too close to rank with confidence.", "The gap depends on the order: in r²SCAN+U and on the same k-points, another state, with opposed spins and no net moment, has a gap that is 0.30 eV wider."]}, "run_times": {"this_property": ["r²SCAN+U relaxation in a fixed cell, 9 runs (20 atoms, 150 k-points, spin-polarised): from 29 s (2 steps) to 71 s (6 steps) on 16 vCPUs (AMD EPYC), summing to 8.5 min.", "r²SCAN+U single point with band energies, 3 runs (20 atoms, 150 k-points, bands at 56 k-points, spin-polarised): 24 to 26 s each on 16 vCPUs (AMD EPYC), summing to 74 s.", "Together these used 2.6 vCPU-hours."]}}